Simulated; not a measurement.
{"formula": "Ta2CrAl3", "space_group": "R-3m", "property": "altermagnetism and spin splitting", "method": {"name": "r²SCAN", "program": "dft", "known_error": "Its classing of a given order agreed with a second analysis for all 137 antiferromagnets in our tests, so it is as sure as the calculated order and structure."}, "notes": ["The values leave out spin–orbit coupling.", "The remaining notes are on the crystal's structure and ground state.", "r²SCAN puts the magnetic metals Cr, Fe and Co too low in energy beside many of their compounds, so one that has been made can seem unstable, most of all where that element is among its competing phases.", "r²SCAN can give a metal moments that are too large, or that the real one lacks, and can choose the wrong order."], "structure": {"cell": {"a": 5.113, "c": 12.274}, "sites": [["Ta", "6c", 0, 0, 0.3757], ["Cr", "3a", 0, 0, 0], ["Al", "9d", 0.5, 0, 0.5]], "relaxed_in": "r²SCAN", "starting_structure": "a calculated one from the Alexandria database"}, "values": {"is_altermagnet": false, "largest_spin_moment_within_a_sphere_μB": 2.57}, "ground_state": {"method": "r²SCAN", "program": "dft", "energy_above_hull_meV_per_atom": 28, "magnetic_order": "antiferromagnetic"}, "notes_on_the_results": {"notes": ["In the calculated order, spins are opposed in 2/3 of the Cr–Cr pairs at 5.05 Å and in 2/3 at 5.11 Å. The real crystal's pattern can be another.", "It isn't an altermagnet, since a translation takes one spin's atoms to the other's, which makes the two spins' bands the same at every k-point. None of the orders that were searched is one."]}}